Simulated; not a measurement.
{"material": "amorphous SiO₂/largely crystalline HfO₂ with an oxide layer of 75% Ca and 25% Zr", "family": "dipole layers between amorphous silica and largely crystalline hafnia", "design": {"dopant": "Ca", "codopant": "Zr", "share": 25}, "added_cations_1e14_per_cm2": {"Ca": 5.44, "Zr": 1.81}, "method": "Learned potentials made this structure. NEP89 quenched the two films, and PET-MAD relaxed them, and then, with every mass set to 25 u, melted the middle of the stack at 5000 K, held it at 3200 K for 4.5 ps, cooled it to 1400 K in 9 ps and then to 100 K, and relaxed it. r²SCAN at 500 eV (PAW, Γ point, dipole correction) then relaxed it for up to 12 steps, towards 0.12 eV/Å. Atoms tagged 0 stayed where the potentials put them, and those tagged 2 moved as one body. The undoped stacks' and crystalline oxides' values were calculated beforehand in the DFT code, with the same PAW files. A threshold shift is the vacuum step of a blank, which is the same stack with a layer of HfO₂, less this stack's.", "check_against_measurements": "This method missed its check: for six elements, differences between mean shifts were 0.32 V off, where 0.25 was allowed and predicting no change gives 0.44. That supports a large change's direction, and not its size. The other quantities are unchecked. No measured shift was compared for Ca. No measured shift was compared for Zr.", "limits": "There is no silicon channel, gate metal or fixed charge, and the layer was put at the interface by hand. The potentials have no explicit long-range electrostatics. PET-MAD's energies favour large dipoles more than r²SCAN's do, so it probably exaggerates differences between layers. The slab's free faces can set its gap. The melt's height is fixed by an assumed volume for each oxide, which the added thickness mostly repeats.", "note": "This is one small glass. Its step scatters from glass to glass by 0.6 to 1.2 V, depending on the layer, so only the mean of many is a prediction. A state's shares are as the DFT code divides it among the atoms, and another division would give other shares.", "zero_of_the_shifts": "The blank only adds HfO₂ to HfO₂, which should shift nothing, yet its vacuum step lies 0.26 ± 0.05 V from that of the stack with no layer, for an unknown cause. So the zero of these shifts is unsure by about that much, and those from the blank were mostly more negative than the measured ones.", "threshold_shift_of_all_cells_V": {"mean": -0.646, "standard_error": 0.07, "cells": 127, "mean_from_the_stack_with_no_layer": -0.382}, "r2SCAN": {"vacuum_step_hafnia_less_silica_eV": -1.183, "slab_gap_eV": 4.237, "highest_filled_state_shares": {"O": 0.93, "Si": 0.0, "Hf": 0.03, "Zr": 0.01, "Ca": 0.02}, "lowest_empty_state_shares": {"O": 0.4, "Si": 0.0, "Hf": 0.6, "Zr": 0.0, "Ca": 0.0}, "threshold_shift_V": -0.047, "largest_force_left_eV_per_angstrom": 0.108, "dopants": {"Ca": {"effective_coordination_number": 4.49, "oxygen_bond_angstrom": 2.301, "share_of_its_oxygens_on_Si": 0.45, "share_of_its_oxygens_on_Hf": 0.5}, "Zr": {"effective_coordination_number": 5.69, "oxygen_bond_angstrom": 2.09, "share_of_its_oxygens_on_Si": 0.0, "share_of_its_oxygens_on_Hf": 0.92}}, "Si_O_Si_bridges": 45, "oxygens_on_one_Si": 6, "O_O_bonds": 0}, "structure_from_the_learned_potentials": {"cell_angstrom": [10.5, 10.5, 29.0], "elements": "O Si O O Si Si O O O O O Si O Si O Si O O Si O O O O Si Si O Si O Si O Si O O O Si Si O O Si O O O Si O Si O Si Si Si O O O Si Si O O O Si O O O O O O O Si O O O O O O O O O Hf Hf O O O O O O O O Hf O O O O O O O Hf O O O O O O Hf Hf O O O O Hf O Hf Hf O O O Hf Hf O O O O Hf O O O Hf O Hf O O O Hf Hf Hf O Hf O Hf O Hf Hf Hf Hf O O Hf O O O Zr O Zr O O O Ca O O Ca Ca Ca Ca O Ca", "tags": "100000110010011000101101101111001010101110010001001100001110001000001010212211122222122112221212211112211111122111121221112122222222221111221111111111111111111111", "positions_angstrom": [[8.315, 9.343, 9.767], [5.124, 1.172, 6.339], [5.323, 3.706, 8.677], [8.865, 1.651, 6.042], [7.66, 2.62, 6.561], [10.136, 1.412, 7.012], [0.105, 0.454, 12.688], [4.034, 0.318, 10.559], [8.237, 4.099, 6.308], [4.528, 6.225, 8.683], [0.095, 8.346, 12.354], [8.641, 9.618, 8.169], [7.549, 8.554, 5.317], [6.562, 1.199, 14.166], [5.533, 10.454, 17.993], [0.167, 6.698, 8.703], [8.772, 8.165, 7.467], [3.753, 8.69, 9.144], [2.922, 10.04, 9.613], [9.89, 0.076, 7.89], [10.02, 3.972, 10.444], [5.651, 1.316, 12.759], [0.75, 8.021, 7.907], [9.822, 7.09, 11.678], [1.1, 9.692, 12.234], [2.434, 0.303, 8.203], [7.338, 8.393, 10.756], [8.222, 7.238, 11.507], [2.492, 3.362, 10.946], [3.248, 4.45, 10.046], [5.025, 7.752, 8.728], [9.002, 6.321, 5.499], [6.063, 1.871, 10.425], [10.246, 2.674, 8.041], [9.775, 1.485, 13.654], [6.013, 2.256, 8.874], [1.555, 2.42, 10.023], [3.163, 4.462, 7.28], [10.429, 2.558, 9.672], [1.573, 4.033, 12.104], [6.788, 9.309, 11.922], [3.552, 1.296, 5.959], [1.809, 5.321, 6.978], [2.216, 9.41, 13.322], [9.44, 5.14, 6.527], [1.423, 5.681, 8.53], [2.34, 0.419, 6.593], [10.446, 4.155, 11.999], [8.935, 7.883, 5.858], [7.305, 10.165, 7.444], [1.671, 9.798, 10.667], [9.735, 3.037, 12.959], [4.047, 4.688, 8.672], [1.264, 8.144, 6.358], [5.156, 1.198, 7.977], [0.493, 4.634, 6.257], [6.213, 7.762, 9.811], [4.778, 1.454, 11.425], [9.563, 1.406, 10.259], [9.471, 5.82, 8.004], [0.996, 1.225, 6.187], [10.416, 8.448, 5.454], [10.13, 5.69, 12.45], [2.024, 6.709, 6.111], [6.22, 2.295, 5.849], [6.49, 9.203, 6.396], [7.465, 2.416, 8.165], [5.609, 8.139, 7.252], [10.424, 7.068, 10.201], [2.268, 9.375, 6.07], [10.11, 1.693, 15.167], [5.518, 10.246, 5.662], [4.477, 5.093, 23.633], [5.591, 5.092, 19.873], [6.961, 10.342, 21.865], [8.436, 3.342, 23.252], [9.596, 6.655, 19.609], [8.207, 7.582, 18.572], [8.073, 5.376, 16.578], [1.711, 3.339, 21.866], [4.479, 8.591, 23.629], [6.958, 3.343, 21.869], [9.683, 3.351, 21.665], [4.479, 1.592, 23.63], [0.139, 6.692, 17.821], [5.846, 5.093, 22.16], [4.436, 10.344, 21.672], [8.069, 10.244, 18.351], [3.031, 8.607, 19.817], [1.711, 6.839, 21.868], [2.037, 1.587, 23.68], [9.731, 1.594, 23.618], [8.364, 1.667, 19.94], [0.598, 5.089, 22.151], [9.786, 7.075, 14.793], [7.291, 8.593, 23.681], [2.036, 5.087, 23.681], [0.356, 1.668, 20.007], [2.724, 1.535, 16.0], [5.562, 1.551, 20.094], [1.851, 1.577, 17.716], [0.601, 8.588, 22.149], [4.432, 6.844, 21.674], [8.328, 5.053, 19.445], [7.362, 8.274, 16.171], [8.14, 1.004, 13.538], [6.67, 8.735, 18.009], [0.348, 3.377, 17.838], [6.683, 4.844, 18.012], [0.601, 1.588, 22.148], [7.292, 1.591, 23.679], [1.78, 8.486, 16.17], [2.952, 10.202, 17.848], [9.693, 0.032, 19.554], [4.124, 3.348, 19.554], [2.037, 8.59, 23.68], [0.422, 10.489, 17.971], [6.96, 6.842, 21.87], [1.714, 10.34, 21.863], [1.696, 5.036, 18.011], [0.381, 5.037, 19.95], [5.54, 3.098, 18.078], [9.73, 5.094, 23.625], [9.544, 3.336, 19.447], [9.731, 8.59, 23.621], [8.437, 6.84, 23.253], [4.431, 3.347, 21.675], [9.684, 6.843, 21.664], [7.289, 5.092, 23.683], [3.182, 3.338, 23.259], [8.437, 10.34, 23.25], [5.848, 1.591, 22.158], [9.687, 10.343, 21.664], [3.183, 10.338, 23.256], [0.101, 8.594, 19.908], [4.043, 6.5, 16.328], [3.061, 1.581, 19.507], [4.193, 6.887, 19.61], [3.183, 6.838, 23.259], [5.849, 8.592, 22.158], [4.15, 10.322, 19.533], [5.858, 10.45, 14.866], [2.855, 6.892, 18.028], [8.97, 7.084, 16.468], [3.036, 5.098, 19.681], [2.939, 3.434, 17.83], [5.35, 5.03, 16.363], [6.896, 1.489, 18.573], [3.684, 2.585, 11.726], [1.622, 8.694, 18.081], [5.642, 8.614, 19.977], [2.367, 5.414, 16.035], [8.027, 3.082, 17.871], [6.379, 8.466, 14.111], [6.582, 2.516, 15.074], [5.431, 7.016, 17.938], [8.753, 3.355, 15.751], [1.389, 7.321, 14.355], [3.343, 9.951, 15.272], [7.913, 0.704, 11.299], [4.379, 7.759, 14.91], [4.405, 3.042, 15.961]]}, "structure_after_r2SCAN": {"cell_angstrom": [10.5, 10.5, 29.0], "elements": "O Si O O Si Si O O O O O Si O Si O Si O O Si O O O O Si Si O Si O Si O Si O O O Si Si O O Si O O O Si O Si O Si Si Si O O O Si Si O O O Si O O O O O O O Si O O O O O O O O O Hf Hf O O O O O O O O Hf O O O O O O O Hf O O O O O O Hf Hf O O O O Hf O Hf Hf O O O Hf Hf O O O O Hf O O O Hf O Hf O O O Hf Hf Hf O Hf O Hf O Hf Hf Hf Hf O O Hf O O O Zr O Zr O O O Ca O O Ca Ca Ca Ca O Ca", "tags": "100000110010011000101101101111001010101110010001001100001110001000001010212211122222122112221212211112211111122111121221112122222222221111221111111111111111111111", "positions_angstrom": [[8.322, 9.365, 9.762], [5.124, 1.172, 6.339], [5.323, 3.706, 8.677], [8.865, 1.651, 6.042], [7.66, 2.62, 6.561], [10.136, 1.412, 7.012], [0.142, 0.484, 12.651], [4.06, 0.329, 10.553], [8.237, 4.099, 6.308], [4.528, 6.225, 8.683], [0.196, 8.374, 12.294], [8.641, 9.618, 8.169], [7.549, 8.554, 5.317], [6.642, 1.274, 14.157], [5.791, 10.664, 17.855], [0.167, 6.698, 8.703], [8.772, 8.165, 7.467], [3.753, 8.69, 9.144], [2.947, 10.055, 9.604], [9.89, 0.076, 7.89], [10.031, 3.974, 10.426], [5.695, 1.405, 12.764], [0.75, 8.021, 7.907], [9.836, 7.141, 11.698], [1.149, 9.746, 12.192], [2.434, 0.303, 8.203], [7.324, 8.452, 10.746], [8.23, 7.374, 11.591], [2.497, 3.37, 10.945], [3.254, 4.46, 10.049], [5.025, 7.752, 8.728], [9.002, 6.321, 5.499], [6.066, 1.878, 10.42], [10.246, 2.674, 8.041], [9.82, 1.497, 13.635], [6.013, 2.256, 8.874], [1.567, 2.434, 10.015], [3.163, 4.462, 7.28], [10.446, 2.561, 9.666], [1.576, 4.066, 12.088], [6.731, 9.417, 11.849], [3.552, 1.296, 5.959], [1.809, 5.321, 6.978], [2.312, 9.516, 13.243], [9.44, 5.14, 6.527], [1.423, 5.681, 8.53], [2.34, 0.419, 6.593], [10.448, 4.179, 11.979], [8.935, 7.883, 5.858], [7.305, 10.165, 7.444], [1.685, 9.836, 10.622], [9.753, 3.066, 12.956], [4.047, 4.688, 8.672], [1.264, 8.144, 6.358], [5.156, 1.198, 7.977], [0.493, 4.634, 6.257], [6.224, 7.766, 9.807], [4.799, 1.461, 11.436], [9.592, 1.4, 10.245], [9.471, 5.82, 8.004], [0.996, 1.225, 6.187], [10.416, 8.448, 5.454], [10.081, 5.699, 12.413], [2.024, 6.709, 6.111], [6.22, 2.295, 5.849], [6.49, 9.203, 6.396], [7.465, 2.416, 8.165], [5.609, 8.139, 7.252], [10.358, 7.07, 10.186], [2.268, 9.375, 6.07], [10.184, 1.718, 15.136], [5.518, 10.246, 5.662], [4.754, 5.306, 23.486], [5.86, 5.313, 19.719], [7.238, 10.555, 21.719], [8.713, 3.555, 23.106], [9.844, 6.862, 19.464], [8.441, 7.78, 18.445], [8.306, 5.567, 16.417], [1.988, 3.552, 21.72], [4.756, 8.804, 23.483], [7.235, 3.556, 21.723], [9.961, 3.564, 21.518], [4.756, 1.805, 23.484], [0.369, 6.877, 17.677], [6.123, 5.306, 22.013], [4.714, 10.557, 21.526], [8.322, 10.436, 18.228], [3.293, 8.813, 19.684], [1.988, 7.052, 21.722], [2.314, 1.8, 23.534], [10.008, 1.807, 23.472], [8.629, 1.878, 19.779], [0.875, 5.302, 22.005], [10.05, 7.226, 14.674], [7.568, 8.806, 23.534], [2.313, 5.3, 23.535], [0.629, 1.877, 19.844], [2.902, 1.746, 15.886], [5.839, 1.76, 19.95], [2.087, 1.773, 17.627], [0.878, 8.801, 22.003], [4.71, 7.057, 21.528], [8.593, 5.259, 19.294], [7.6, 8.452, 16.03], [8.195, 1.002, 13.511], [6.923, 8.942, 17.864], [0.58, 3.579, 17.687], [6.938, 5.032, 17.863], [0.878, 1.801, 22.002], [7.569, 1.804, 23.533], [2.045, 8.644, 16.077], [3.202, 10.408, 17.722], [9.949, 0.241, 19.408], [4.39, 3.548, 19.424], [2.314, 8.803, 23.534], [0.671, 10.682, 17.836], [7.237, 7.055, 21.724], [1.991, 10.552, 21.717], [1.938, 5.227, 17.914], [0.647, 5.248, 19.803], [5.784, 3.303, 17.935], [10.007, 5.307, 23.479], [9.792, 3.543, 19.296], [10.008, 8.804, 23.474], [8.714, 7.053, 23.107], [4.708, 3.56, 21.528], [9.961, 7.056, 21.518], [7.566, 5.305, 23.536], [3.459, 3.551, 23.112], [8.715, 10.553, 23.104], [6.126, 1.804, 22.012], [9.964, 10.556, 21.518], [3.461, 10.551, 23.11], [0.368, 8.797, 19.758], [4.262, 6.696, 16.211], [3.332, 1.78, 19.39], [4.448, 7.089, 19.475], [3.46, 7.051, 23.112], [6.126, 8.805, 22.012], [4.423, 10.527, 19.394], [5.944, 10.522, 14.844], [3.074, 7.069, 17.928], [9.213, 7.271, 16.329], [3.3, 5.293, 19.575], [3.174, 3.633, 17.728], [5.579, 5.244, 16.235], [7.152, 1.691, 18.414], [3.682, 2.579, 11.722], [1.878, 8.895, 17.983], [5.911, 8.825, 19.834], [2.608, 5.594, 15.911], [8.272, 3.299, 17.728], [6.528, 8.564, 14.025], [6.731, 2.602, 15.036], [5.64, 7.262, 17.782], [8.987, 3.529, 15.616], [1.675, 7.459, 14.288], [3.51, 10.155, 15.153], [7.925, 0.764, 11.285], [4.516, 7.88, 14.724], [4.566, 3.273, 15.856]]}, "run_times": ["melt and quench of 2 cells with the learned potential PET-MAD, 64 runs (162 atoms): 1,955 to 5,903 s each on 4 vCPUs (AMD EPYC, Intel Xeon).", "r²SCAN relaxation, 127 runs (162 atoms): 81 to 926 s each on 16 vCPUs (AMD EPYC, Intel Xeon).", "HSE06 single point, 4 runs (162 atoms): 489 to 983 s each on 16 vCPUs (AMD EPYC, Intel Xeon)."]}